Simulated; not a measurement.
{"formula": "TeO2", "space_group": "P4_12_12", "property": "core-level shift in X-ray photoemission", "of": {"line": "O 1s", "reference": "IrO₂, in space group 136"}, "method": {"name": "r²SCAN without spin–orbit coupling, with a core electron taken out of one atom in a supercell of 48 atoms, and the valence electrons relaxed (ΔSCF). Our own script subtracts the reference crystal's result", "program": "VASP 6.6.1, with our DFT code and pydefect 0.10.1 for a charged supercell's images", "known_error": "In our tests on 16 lines of oxides with a gap, 11 shifts were 0.4 to 1.5 eV above the measured ones, by 1.1 on average, and the others, which were Ti's and those of the narrow-gap Bi₂O₂Se, were up to 0.8 below them."}, "notes": ["The hole leaves the supercell charged. The screening part includes a correction of +0.46 eV for its periodic images, with the electrons' permittivity of 4.8 to 5.4 that our DFT code gives in r²SCAN.", "Counted from the valence band's top, as the known error's measurements of such crystals are too, a shift tells as much of that top as of the atom's charge. Counted from the Fermi level, as most spectra are, the line would lie higher by up to that top's real distance from the conduction band. The top is r²SCAN's, whose error differs between kinds of state, so a small shift between two crystals with unlike tops may be the functional's.", "A positive shift is a higher binding energy than the reference's. The initial-state part is from the level's depth in the ground state, and the screening part is positive where the hole is screened less well than in the reference. Satellites, vibrations and surfaces are left out.", "The level's depth is from the crystal's own cell, and the screening part from two runs of the supercell with the same settings, with the hole and without. There the hole's atom is a species of its own, and the others may have softer PAW files.", "The reference was calculated at its measured structure.", "The remaining notes are on the crystal's structure and ground state.", "The gap in r²SCAN is typically 20 to 30% too narrow, by our tests."], "values": {"binding_energy_from_the_valence_band_top_eV": 528.67, "binding_energy_shift_eV": -1.33, "initial_state_part_eV": -2.58, "screening_part_eV": 1.25, "counted_from": "the valence band's top", "reference_counted_from": "the Fermi level"}, "structure": {"cell": {"a": 4.845, "c": 7.704}, "sites": [["Te", "4a", 0.0299, 0.0299, 0], ["O", "8b", 0.1388, 0.262, 0.184]], "relaxed_in": "r²SCAN", "starting_structure": "a measured one from the Crystallography Open Database"}, "ground_state": {"method": "r²SCAN", "program": "our DFT code", "energy_above_hull_meV_per_atom": 0, "magnetic_order": "none"}, "run_times": {"this_property": ["Our DFT code, r²SCAN DFPT permittivity and Born charges with their ground state (12 atoms, 75 k-points, 75-point k-mesh for the density and further k-points of its own for the field's response): 7 s on 16 vCPUs (AMD EPYC).", "pydefect, image-charge correction: 2 s on 4 vCPUs (AMD EPYC).", "Its runs, timed or not, include those on its reference."]}}